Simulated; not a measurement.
{"formula": "Ti5Si4", "space_group": "Pnma", "property": "core-level shift in X-ray photoemission", "of": {"line": "Ti 2p", "reference": "titanium, in space group 194"}, "method": {"name": "r²SCAN without spin–orbit coupling, with a core electron lifted to the Fermi level on one atom in a supercell of 72 atoms, and the valence electrons relaxed (ΔSCF). Our own script subtracts the reference crystal's result", "program": "VASP 6.6.1", "known_error": "In our tests on 43 lines of metals it missed the measured shifts by 0.3 eV on average, and Pd's and Pt's in intermetallics were about 0.6 too high."}, "notes": ["The sites of Ti are numbered as the structure lists them, and a value without a site is the mean over its atoms.", "A positive shift is a higher binding energy than the reference's. The initial-state part is from the level's depth in the ground state, and the screening part is positive where the hole is screened less well than in the reference. Satellites, vibrations and surfaces are left out.", "The level's depth is from the crystal's own cell, and the screening part from two runs of the supercell with the same settings, with the hole and without. There the hole's atom is a species of its own, and the others may have softer PAW files.", "The reference was calculated at its measured structure."], "values": {"binding_energy_from_the_fermi_level_eV": 453.68, "binding_energy_shift_eV": -0.12, "initial_state_part_eV": -0.22, "screening_part_eV": 0.1, "binding_energy_from_the_fermi_level_by_site_eV": {"Ti1": 453.34, "Ti2": 454.08, "Ti3": 453.44}, "binding_energy_shift_by_site_eV": {"Ti1": -0.46, "Ti2": 0.28, "Ti3": -0.36}, "initial_state_part_by_site_eV": {"Ti1": -0.64, "Ti2": 0.27, "Ti3": -0.5}, "screening_part_by_site_eV": {"Ti1": 0.18, "Ti2": 0.01, "Ti3": 0.15}, "counted_from": "the Fermi level", "reference_counted_from": "the Fermi level"}, "structure": {"cell": {"a": 6.488, "b": 12.638, "c": 6.62}, "sites": [["Ti", "4c", 0.1643, 0.25, 0.0039], ["Ti", "8d", 0.0019, 0.0958, 0.6768], ["Ti", "8d", 0.1594, 0.6261, 0.8271], ["Si", "4c", 0.0397, 0.25, 0.3926], ["Si", "4c", 0.2997, 0.25, 0.6426], ["Si", "8d", 0.1743, 0.0381, 0.0339]], "relaxed_in": "r²SCAN", "starting_structure": "a calculated one from the Materials Cloud three-dimensional crystals database, as copied in the data set Massive Atomic Diversity"}, "ground_state": {"method": "r²SCAN", "program": "our DFT code", "energy_above_hull_meV_per_atom": 0, "magnetic_order": "none"}, "run_times": {"this_property": ["VASP, r²SCAN ground state with its core levels, 2 runs: 37 s (2 atoms, 6,776 k-points) and 21 min (36 atoms, 180 k-points) on 16 vCPUs (AMD EPYC).", "VASP, r²SCAN ΔSCF core-level binding energy from a ground state and a core-hole run, 4 runs: from 8.3 min (36 atoms, 4×4×4 k-mesh) to 34 min (72 atoms, 32 k-points) on 16 vCPUs, summing to 1.8 h.", "Together these used 34 vCPU-hours.", "Its runs, timed or not, include those on its reference."]}}